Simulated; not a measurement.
{"property": "core-level binding energies and their shifts (XPS)", "molecule": "PF3", "molecule_name": "phosphorus trifluoride", "structure_from": "One conformer of a single free molecule, which r²SCAN+rVV10 in our DFT code relaxed from the learned potential OrbMol's. Some such vapours are largely dimers, and some of these compounds may never have been made.", "series": ["Core levels of compounds of P, as free molecules, changing the ligands", "Core levels of the compounds MF3, as free molecules, changing the central atom M"], "definition": "A binding energy is the energy that takes one electron out of that atom's core shell, with the other electrons relaxed and the nuclei held, as in the main line of an X-ray photoelectron spectrum (XPS). It counts from the vacuum level. A shift is this line less the other, so that a positive one is a higher binding energy. Its initial-state part is the change in the depth of the shell's Kohn–Sham level without a hole, and its final-state part is the rest, which is negative where the hole is better screened. Satellites, multiplets and vibrations are left out.", "method": "Plane-wave PAW DFT in VASP 6.6.1, in r²SCAN, HSE06, RPBE and PBEsol, all on that one structure, with a cutoff of 450 eV, real-space projectors, Gaussian smearing of 0.05 eV and a cube 13 Å wide, with the Coulomb kernel cut off. The PAW files are P_GW and F. Each energy is the difference of two self-consistent total energies, with and without the hole (ΔSCF). The hole is spherical and has no spin, and the rest of the core is frozen. The runs have no spin. The electron leaves the molecule. With a hole the bands' fillings are held, with few or no empty bands, so VASP's warnings of too few bands and of their order are expected. The energy is minimised until a step gains under 3 meV, or for at most 40 steps (twice, if those still gain over 30), in PBEsol from the ground state's orbitals, and then in each other functional from the last one's. That aims at the state which grows out of the ground state, though where the hole pulls an empty level down, electrons can drift into it. Charges are Bader's, from critic2, and count the hole's own. They're only a rough guide to a shift, since a hole makes its atom's basin swell, and the border between two atoms of one element moves easily.", "scale": "The calculation gives only differences, so each functional is made to match one measured line of each element, which no shift depends on: P 2p3/2 at 137.04 eV in PH3 gas (our estimate from the 136.87 eV of Perry et al., 1974, on a later calibration); F 1s at 694.31 eV in HF gas (as given by Beach, 1985).", "known_errors": "Our lab check was on free molecules. r²SCAN missed 90 measured shifts between two gases or two atoms of one by 0.14 eV on average, or 7% of their mean size (HSE06 by 0.16 eV, RPBE by 0.21 eV and PBEsol by 0.17 eV), and by 0.8 at most, and had the right sign in 86 of the 86 of 0.2 eV or more. That met our own marks. On the molecules by which we chose the PAW files, r²SCAN's shifts differed on average from those of all-electron PySCF, whose whole core relaxes, by 0.25 eV for P (7%; 6 molecules; 0.10 eV in the final-state part alone) and 0.03 eV for F (3%; 8 molecules; 0.01 eV in the final-state part alone). A line also depends on its structure: bonds 0.02 Å shorter moved one molecule's Hf 4f by 0.22 eV.", "second_code": "PySCF repeated the shifts on the same structures, also with a spherical hole that has no spin, but always in the line's own shell, and with the whole core relaxed. Its r²SCAN has all electrons, scalar relativity (X2C), and Dyall's triple-zeta basis, with its core functions on the hole's atom. That missed 84 of our check's measured shifts by 0.14 eV on average, or 7%, where VASP's r²SCAN missed them by 0.13. Its CCSD(T) correlates the valence of a Hartree–Fock state, in which our own script holds the hole as a fixed potential. It has no relativity, and def2-TZVP, which is uncontracted on the hole's atom. That missed 59 of our check's measured shifts by 0.07 eV on average, or 3%, where VASP's r²SCAN missed them by 0.10.", "lines": [{"line": "P 2p3/2", "atom": "P1", "which_is": "P bonded to 3 F", "atoms_like_it_with_itself": 1, "bond_lengths_ang": {"F": [1.57, 1.57, 1.57]}, "binding_energy_eV": {"r²SCAN": 141.84, "HSE06": 142.02, "RPBE": 141.53, "PBEsol": 141.62}, "shifts": [{"from": "free PH3's P bonded to 3 H", "eV": {"r²SCAN": 4.8, "HSE06": 4.98, "RPBE": 4.49, "PBEsol": 4.58}, "initial-state_part_in_r²SCAN_eV": 4.02, "final-state_part_in_r²SCAN_eV": 0.78}], "that_shift_in_PySCF": {"eV": {"r²SCAN": 4.44, "CCSD(T)": 4.72}}, "in_r²SCAN": {"bader_charge_without_and_with_the_hole_e": [2.4, 2.65]}}, {"line": "F 1s", "atom": "F2", "which_is": "F bonded to P", "atoms_like_it_with_itself": 3, "bond_lengths_ang": {"P": [1.57]}, "binding_energy_eV": {"r²SCAN": 694.11, "HSE06": 694.04, "RPBE": 693.9, "PBEsol": 694.07}, "shifts": [{"from": "free HF's F bonded to H", "eV": {"r²SCAN": -0.2, "HSE06": -0.27, "RPBE": -0.41, "PBEsol": -0.24}, "initial-state_part_in_r²SCAN_eV": 1.33, "final-state_part_in_r²SCAN_eV": -1.53}], "that_shift_in_PySCF": {"eV": {"r²SCAN": -0.23, "CCSD(T)": -0.17}}, "in_r²SCAN": {"bader_charge_without_and_with_the_hole_e": [-0.8, 0.0]}}], "agreement_of_the_functionals": {"shifts_whose_sign_they_agree_on": 2, "shifts_whose_sign_they_disagree_on": 0, "their_mean_span": "0.35 eV, or 14% of the shifts' mean size"}, "structure": {"about": "In Å. The atoms with lines are numbered.", "atoms": ["P1 0.00 0.00 0.00", "F2 -1.55 0.16 -0.19", "F 0.16 -1.38 -0.75", "F 0.45 0.93 -1.19"]}, "run_times": ["a molecule's ground state and core hole in PySCF, in r²SCAN, 2 runs (4 atoms): 32 to 43 s each on 16 vCPUs (Intel Xeon).", "a molecule's ground state and core hole in PySCF, in CCSD(T), 2 runs (4 atoms): 81 to 149 s each on 16 vCPUs (AMD EPYC, Intel Xeon)."]}